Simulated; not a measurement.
{"material": "amorphous SiO₂/largely crystalline HfO₂ with an oxide layer of 50% Ba and 50% W", "family": "dipole layers between amorphous silica and largely crystalline hafnia", "design": {"dopant": "Ba", "codopant": "W", "share": 50}, "added_cations_1e14_per_cm2": {"Ba": 3.63, "W": 3.63}, "method": "Learned potentials made this structure. NEP89 quenched the two films, and PET-MAD relaxed them, and then, with every mass set to 25 u, melted the middle of the stack at 5000 K, held it at 3200 K for 4.5 ps, cooled it to 1400 K in 9 ps and then to 100 K, and relaxed it. r²SCAN at 500 eV (PAW, Γ point, dipole correction) then relaxed it for up to 12 steps, towards 0.12 eV/Å. Atoms tagged 0 stayed where the potentials put them, and those tagged 2 moved as one body. The undoped stacks' and crystalline oxides' values were calculated beforehand in the DFT code, with the same PAW files. A threshold shift is the vacuum step of a blank, which is the same stack with a layer of HfO₂, less this stack's.", "check_against_measurements": "This method missed its check: for six elements, differences between mean shifts were 0.32 V off, where 0.25 was allowed and predicting no change gives 0.44. That supports a large change's direction, and not its size. The other quantities are unchecked. No measured shift was compared for Ba. No measured shift was compared for W.", "limits": "There is no silicon channel, gate metal or fixed charge, and the layer was put at the interface by hand. The potentials have no explicit long-range electrostatics. PET-MAD's energies favour large dipoles more than r²SCAN's do, so it probably exaggerates differences between layers. The slab's free faces can set its gap. The melt's height is fixed by an assumed volume for each oxide, which the added thickness mostly repeats.", "note": "This is one small glass. Its step scatters from glass to glass by 0.6 to 1.2 V, depending on the layer, so only the mean of many is a prediction. A state's shares are as the DFT code divides it among the atoms, and another division would give other shares.", "zero_of_the_shifts": "The blank only adds HfO₂ to HfO₂, which should shift nothing, yet its vacuum step lies 0.26 ± 0.05 V from that of the stack with no layer, for an unknown cause. So the zero of these shifts is unsure by about that much, and those from the blank were mostly more negative than the measured ones.", "threshold_shift_of_all_cells_V": {"mean": -0.804, "standard_error": 0.086, "cells": 128, "mean_from_the_stack_with_no_layer": -0.54}, "r2SCAN": {"vacuum_step_hafnia_less_silica_eV": 0.201, "slab_gap_eV": 3.438, "highest_filled_state_shares": {"O": 0.95, "Si": 0.0, "Hf": 0.05, "Ba": 0.0, "W": 0.0}, "lowest_empty_state_shares": {"O": 0.42, "Si": 0.01, "Hf": 0.01, "Ba": 0.02, "W": 0.54}, "threshold_shift_V": -2.03, "largest_force_left_eV_per_angstrom": 0.113, "dopants": {"Ba": {"effective_coordination_number": 5.44, "oxygen_bond_angstrom": 2.744, "share_of_its_oxygens_on_Si": 0.55, "share_of_its_oxygens_on_Hf": 0.1}, "W": {"effective_coordination_number": 4.02, "oxygen_bond_angstrom": 1.798, "share_of_its_oxygens_on_Si": 0.12, "share_of_its_oxygens_on_Hf": 0.41}}, "Si_O_Si_bridges": 46, "oxygens_on_one_Si": 5, "O_O_bonds": 0}, "structure_from_the_learned_potentials": {"cell_angstrom": [10.5, 10.5, 30.0], "elements": "O O Si O O Si O O O O Si Si O Si O O Si Si Si O Si O O O Si Si O O O O Si Si O O O O Si O O O O O Si O Si Si O Si O O O O Si O O O O O O O O Si O Si Si Si O O Si O O O O O Hf O O O O O O Hf Hf Hf Hf O Hf Hf O O O O O O O Hf O Hf O O O O O O Hf O Hf Hf O O Hf O Hf O O O O O Hf Hf Hf O O Hf O O O Hf O O O Hf Hf O O Hf O O O O Hf Hf O O Ba O Ba O Ba O O W O O W O O O O O W O O O O W O Ba", "tags": "100111001101111001110010100101000110100000010100001100010110011111110101211221212111122111112222212112211222112221221111111122221112212212112222111111111111111111111111", "positions_angstrom": [[1.307, 6.06, 11.395], [4.109, 6.675, 7.306], [1.584, 4.051, 7.83], [6.222, 1.533, 14.356], [7.356, 5.387, 11.0], [1.754, 4.574, 10.985], [2.352, 7.379, 5.553], [8.678, 5.124, 7.447], [3.495, 2.103, 9.967], [8.219, 3.676, 9.384], [1.629, 8.667, 6.274], [7.657, 4.926, 12.52], [2.612, 8.011, 12.469], [2.09, 8.746, 9.426], [6.828, 0.77, 11.94], [1.655, 8.47, 7.9], [7.398, 9.168, 8.363], [3.926, 8.045, 11.47], [6.219, 2.023, 12.806], [5.272, 7.924, 14.256], [3.836, 0.393, 6.131], [2.869, 3.189, 7.362], [4.989, 6.885, 11.898], [0.127, 3.354, 7.665], [6.128, 7.519, 12.977], [7.943, 5.652, 6.083], [7.91, 9.407, 5.263], [0.876, 8.487, 10.499], [6.96, 10.434, 7.442], [3.341, 7.807, 9.96], [5.672, 6.67, 7.726], [6.789, 10.482, 5.822], [5.194, 10.15, 5.581], [2.606, 10.25, 9.674], [6.968, 8.685, 12.166], [5.534, 3.272, 6.488], [1.102, 7.598, 11.878], [0.074, 8.82, 5.786], [6.182, 8.06, 8.422], [6.534, 6.389, 6.395], [7.602, 4.289, 5.21], [2.514, 9.981, 5.879], [3.943, 3.288, 6.132], [5.366, 0.251, 9.854], [9.007, 8.393, 5.988], [6.244, 9.934, 11.051], [3.984, 0.674, 7.737], [2.973, 6.073, 6.3], [8.116, 2.613, 7.113], [3.692, 1.853, 5.378], [0.823, 3.594, 11.898], [1.622, 4.338, 9.42], [9.042, 3.619, 7.961], [3.614, 4.779, 5.478], [7.008, 1.477, 5.177], [7.078, 6.196, 13.383], [8.846, 6.849, 5.436], [3.328, 4.314, 11.383], [9.212, 4.847, 12.962], [8.65, 8.45, 7.587], [5.913, 5.393, 8.694], [3.909, 0.661, 9.33], [7.097, 3.404, 12.742], [0.128, 4.086, 13.302], [4.303, 3.072, 10.954], [6.822, 4.51, 9.742], [10.473, 7.894, 12.942], [5.708, 3.465, 10.275], [7.038, 2.917, 5.947], [7.536, 9.599, 9.939], [1.665, 5.462, 7.052], [4.705, 9.44, 11.705], [0.433, 5.955, 24.816], [9.196, 4.215, 19.157], [2.538, 4.169, 20.661], [8.073, 7.696, 22.808], [5.353, 0.701, 23.003], [1.178, 4.176, 19.136], [8.117, 2.444, 24.762], [6.497, 0.778, 19.159], [0.428, 2.455, 24.821], [5.391, 9.604, 19.375], [2.54, 7.761, 20.703], [10.416, 5.859, 19.428], [5.23, 5.884, 19.578], [0.426, 9.458, 24.823], [6.825, 4.196, 24.389], [7.782, 7.679, 20.695], [9.216, 9.466, 21.137], [7.791, 1.272, 16.337], [6.732, 9.494, 20.881], [3.962, 2.418, 21.114], [8.073, 4.194, 22.804], [8.117, 9.441, 24.768], [5.352, 4.201, 22.999], [1.575, 7.706, 24.394], [0.102, 0.703, 23.005], [2.575, 0.673, 20.608], [2.823, 7.712, 22.807], [6.424, 4.283, 19.156], [6.083, 9.575, 17.173], [8.073, 0.693, 22.809], [5.352, 7.704, 23.001], [9.242, 2.5, 21.132], [5.253, 2.502, 19.435], [0.1, 7.706, 23.007], [4.237, 2.451, 23.288], [6.824, 7.696, 24.392], [3.966, 6.028, 21.157], [0.087, 2.3, 17.15], [1.573, 0.706, 24.397], [8.122, 5.94, 24.762], [9.488, 2.45, 23.291], [2.35, 8.337, 16.224], [5.676, 2.449, 24.816], [2.868, 9.457, 24.767], [3.323, 5.83, 16.809], [1.447, 2.401, 20.87], [7.847, 4.211, 20.679], [10.363, 9.526, 19.462], [0.016, 2.445, 19.383], [1.405, 9.449, 20.961], [1.432, 6.016, 20.807], [7.844, 0.79, 20.719], [2.824, 4.204, 22.803], [2.874, 5.956, 24.758], [2.871, 2.459, 24.765], [9.49, 5.95, 23.29], [9.218, 7.593, 19.294], [9.197, 0.782, 19.262], [3.99, 0.686, 19.135], [9.486, 9.453, 23.294], [6.822, 0.696, 24.394], [6.68, 2.502, 20.936], [5.68, 5.949, 24.813], [4.24, 5.952, 23.285], [9.222, 5.885, 21.165], [0.102, 4.2, 23.005], [1.26, 7.934, 18.999], [4.004, 9.34, 20.988], [1.578, 4.203, 24.392], [4.236, 9.453, 23.292], [5.675, 9.449, 24.82], [2.823, 0.71, 22.81], [3.545, 5.675, 14.239], [7.724, 4.021, 15.947], [9.192, 10.088, 12.77], [5.209, 3.9, 14.953], [4.159, 10.01, 15.11], [6.687, 5.947, 21.015], [2.23, 1.571, 15.358], [2.274, 7.085, 17.457], [1.161, 0.629, 19.092], [4.693, 2.313, 12.34], [7.752, 10.007, 16.574], [5.496, 2.516, 17.288], [0.971, 5.051, 14.226], [3.946, 4.212, 19.252], [7.924, 9.19, 15.008], [10.37, 0.105, 15.204], [0.498, 1.705, 15.535], [9.125, 9.39, 17.51], [6.228, 7.668, 19.214], [3.634, 7.382, 18.889], [10.268, 2.672, 14.091], [6.391, 2.912, 15.801], [0.629, 6.254, 17.305], [9.57, 6.703, 15.191]]}, "structure_after_r2SCAN": {"cell_angstrom": [10.5, 10.5, 30.0], "elements": "O O Si O O Si O O O O Si Si O Si O O Si Si Si O Si O O O Si Si O O O O Si Si O O O O Si O O O O O Si O Si Si O Si O O O O Si O O O O O O O O Si O Si Si Si O O Si O O O O O Hf O O O O O O Hf Hf Hf Hf O Hf Hf O O O O O O O Hf O Hf O O O O O O Hf O Hf Hf O O Hf O Hf O O O O O Hf Hf Hf O O Hf O O O Hf O O O Hf Hf O O Hf O O O O Hf Hf O O Ba O Ba O Ba O O W O O W O O O O O W O O O O W O Ba", "tags": "100111001101111001110010100101000110100000010100001100010110011111110101211221212111122111112222212112211222112221221111111122221112212212112222111111111111111111111111", "positions_angstrom": [[1.372, 5.984, 11.395], [4.109, 6.675, 7.306], [1.584, 4.051, 7.83], [6.415, 1.483, 14.293], [7.429, 5.381, 10.964], [1.825, 4.514, 10.973], [2.352, 7.379, 5.553], [8.678, 5.124, 7.447], [3.544, 2.049, 9.991], [8.232, 3.658, 9.375], [1.629, 8.667, 6.274], [7.782, 4.887, 12.468], [2.716, 7.909, 12.444], [2.141, 8.693, 9.432], [6.904, 0.731, 11.88], [1.655, 8.47, 7.9], [7.398, 9.168, 8.363], [4.018, 7.977, 11.447], [6.342, 1.986, 12.758], [5.396, 7.858, 14.228], [3.836, 0.393, 6.131], [2.869, 3.189, 7.362], [5.102, 6.832, 11.859], [0.127, 3.354, 7.665], [6.243, 7.461, 12.95], [7.943, 5.652, 6.083], [7.91, 9.407, 5.263], [0.947, 8.404, 10.513], [6.96, 10.434, 7.442], [3.415, 7.768, 9.931], [5.672, 6.67, 7.726], [6.789, 10.482, 5.822], [5.194, 10.15, 5.581], [2.64, 10.204, 9.679], [7.053, 8.643, 12.135], [5.534, 3.272, 6.488], [1.194, 7.514, 11.896], [0.074, 8.82, 5.786], [6.182, 8.06, 8.422], [6.534, 6.389, 6.395], [7.602, 4.289, 5.21], [2.514, 9.981, 5.879], [3.943, 3.288, 6.132], [5.405, 0.193, 9.828], [9.007, 8.393, 5.988], [6.309, 9.891, 11.037], [3.984, 0.674, 7.737], [2.973, 6.073, 6.3], [8.116, 2.613, 7.113], [3.692, 1.853, 5.378], [0.896, 3.492, 11.82], [1.681, 4.324, 9.405], [9.042, 3.619, 7.961], [3.614, 4.779, 5.478], [7.008, 1.477, 5.177], [7.205, 6.144, 13.342], [8.846, 6.849, 5.436], [3.396, 4.266, 11.376], [9.334, 4.764, 12.899], [8.65, 8.45, 7.587], [5.913, 5.393, 8.694], [3.945, 0.613, 9.335], [7.216, 3.361, 12.648], [0.22, 3.947, 13.247], [4.368, 3.024, 10.956], [6.842, 4.508, 9.732], [10.583, 7.785, 12.976], [5.746, 3.442, 10.244], [7.038, 2.917, 5.947], [7.589, 9.574, 9.92], [1.665, 5.462, 7.052], [4.786, 9.378, 11.677], [0.907, 5.794, 24.7], [9.664, 4.054, 19.034], [3.018, 4.011, 20.551], [8.547, 7.535, 22.692], [5.827, 0.54, 22.887], [1.656, 4.015, 19.028], [8.591, 2.284, 24.646], [6.996, 0.613, 19.024], [0.902, 2.294, 24.706], [5.87, 9.444, 19.28], [3.019, 7.603, 20.595], [10.878, 5.676, 19.335], [5.712, 5.726, 19.471], [0.9, 9.297, 24.707], [7.299, 4.035, 24.273], [8.26, 7.522, 20.585], [9.683, 9.301, 21.024], [8.151, 1.147, 16.116], [7.205, 9.336, 20.777], [4.432, 2.252, 20.997], [8.547, 4.033, 22.688], [8.591, 9.28, 24.652], [5.826, 4.04, 22.883], [2.049, 7.545, 24.278], [0.576, 0.542, 22.89], [3.05, 0.515, 20.491], [3.297, 7.551, 22.691], [6.905, 4.12, 19.039], [6.403, 9.452, 17.069], [8.547, 0.532, 22.694], [5.826, 7.543, 22.885], [9.715, 2.348, 21.008], [5.73, 2.341, 19.348], [0.574, 7.545, 22.891], [4.711, 2.291, 23.173], [7.298, 7.536, 24.276], [4.439, 5.877, 21.036], [0.454, 2.166, 17.04], [2.047, 0.545, 24.281], [8.596, 5.779, 24.647], [9.962, 2.289, 23.175], [2.78, 8.087, 16.074], [6.15, 2.288, 24.7], [3.342, 9.296, 24.651], [3.633, 5.553, 16.722], [1.923, 2.236, 20.756], [8.317, 4.047, 20.569], [10.848, 9.368, 19.373], [0.495, 2.282, 19.282], [1.868, 9.296, 20.858], [1.905, 5.871, 20.681], [8.325, 0.626, 20.605], [3.298, 4.043, 22.687], [3.348, 5.795, 24.642], [3.345, 2.298, 24.649], [9.964, 5.789, 23.174], [9.713, 7.44, 19.187], [9.696, 0.615, 19.163], [4.473, 0.528, 19.015], [9.96, 9.292, 23.178], [7.296, 0.535, 24.278], [7.152, 2.335, 20.829], [6.154, 5.789, 24.697], [4.714, 5.792, 23.169], [9.684, 5.724, 21.046], [0.576, 4.04, 22.889], [1.763, 7.825, 18.873], [4.473, 9.172, 20.857], [2.052, 4.042, 24.276], [4.71, 9.292, 23.176], [6.149, 9.288, 24.704], [3.297, 0.549, 22.694], [3.727, 5.528, 14.194], [8.137, 3.934, 15.843], [9.304, 9.958, 12.774], [5.588, 3.894, 14.952], [4.405, 9.982, 15.22], [7.158, 5.791, 20.898], [2.46, 1.511, 15.098], [2.692, 6.891, 17.364], [1.657, 0.468, 18.955], [4.801, 2.294, 12.343], [8.071, 9.891, 16.478], [5.914, 2.384, 17.196], [1.107, 4.851, 14.191], [4.431, 4.046, 19.154], [8.207, 8.995, 14.949], [10.667, -0.034, 15.146], [0.74, 1.6, 15.394], [9.41, 9.255, 17.432], [6.713, 7.514, 19.085], [4.093, 7.166, 18.742], [10.355, 2.506, 13.976], [6.771, 2.845, 15.716], [1.012, 6.117, 17.241], [9.72, 6.478, 15.291]]}, "run_times": ["melt and quench of 2 cells with the learned potential PET-MAD, 64 runs (168 atoms): 2,217 to 6,016 s each on 4 vCPUs (AMD EPYC, Intel Xeon).", "r²SCAN relaxation, 128 runs (168 atoms): 144 to 1,282 s each on 16 vCPUs (AMD EPYC, Intel Xeon).", "HSE06 single point, 4 runs (168 atoms): 447 to 1,241 s each on 16 vCPUs (AMD EPYC, Intel Xeon)."]}